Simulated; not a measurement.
{"formula": "Sr2RhIr", "space_group": "Cm", "property": "one free layer's structure and bands, and the energy to peel it off the crystal", "method": {"name": "r²SCAN+rVV10", "program": "dft", "known_error": "Layers with moments or a Hubbard U are all but untested against measurement, and in our tests of r²SCAN+rVV10 on others its exfoliation energies lay within the wide scatter of measurements for three crystals and 35% under the one measurement for a fourth, and of gapless layers only graphene has been compared, whose work function it put 0.3 eV too low."}, "notes": ["The layer's values leave out spin–orbit coupling.", "The free layer keeps the order of spins that it has within the crystal, though the crystal as a whole is antiferromagnetic, and no other was tried.", "r²SCAN can give a metal moments that the real one lacks, so the layer's may be false, and so may the bands that it has with them.", "The layer was relaxed with about 14 Å of vacuum between its images, keeping its symmetry, and wasn't tested for distortions or unstable vibrations. Its cell is converged to about 0.3% by its stress, with any steps made between relaxations in fixed cells.", "The space group and the ground state are the bulk crystal's, as are the sizes of the errors in the later notes, though their warnings about the method hold for the layer too.", "The remaining notes are on the crystal's structure and ground state.", "The magnetic orders were compared without spin–orbit coupling, which is strong on Rh and Ir, and can change which is lowest.", "r²SCAN+rVV10 can give a metal moments that are too large, or that the real one lacks, and can choose the wrong order."], "caution": "Some of these results are doubtful; see the notes after them.", "values": {"exfoliation_energy_meV_per_Å2": 36.4, "exfoliation_energy_meV_per_atom": 146, "layer_band_gap_eV": 0.0, "layer_states_at_fermi_level_per_eV_per_atom": 0.77, "layer_work_function_eV": 2.72, "layer_magnetic_order": "ferromagnetic", "layer_net_moment_μB_per_formula_unit": 1.42, "layer_thickness_between_outermost_nuclei_Å": 3.83, "layer_strain_when_freed_percent": {"least": 1.2, "greatest": 1.3}, "layer_spacing_in_the_crystal_Å": 8.14, "shortest_contact_between_layers_Å": 4.78}, "structure": {"free_layer": {"layer_group_in_its_standard_setting": "cm2m", "cell": {"a": 4.322, "b": 4.377, "gamma": 119.58}, "columns": ["element", "x", "y", "height_Å", "moment_within_its_sphere_μB"], "atoms": [["Sr", 0.9995, 0.9989, -1.913, 0.0], ["Sr", 0.9995, 0.9989, 1.913, 0.0], ["Rh", 0.661, 0.3221, 0.0, 0.53], ["Ir", 0.3383, 0.6765, 0.0, 0.47]], "relaxed_in": "r²SCAN+rVV10"}, "bulk_crystal": {"cell": {"a": 7.513, "b": 4.271, "c": 8.501, "beta": 106.82}, "sites": [["Sr", "2a", 0, 0, 0], ["Sr", "2a", 0.1623, 0, 0.4961], ["Rh", "2a", 0.4181, 0, 0.2477], ["Ir", "2a", 0.7441, 0, 0.2484]], "relaxed_in": "r²SCAN+rVV10", "starting_structure": "a calculated one from the Alexandria database"}}, "ground_state": {"method": "r²SCAN+rVV10", "program": "dft", "energy_above_hull_meV_per_atom": 59, "magnetic_order": "antiferromagnetic", "kind_of_order_is_decided_in_this_method": false}, "notes_on_the_results": {"notes": ["Those differ slightly, which adds to the error of any difference between the runs, and can by itself fail a check.", "The shortest contact between the crystal's layers is Sr–Sr, which may be partly a chemical bond, unlike those in the van der Waals crystals of our tests.", "The remaining notes are on the crystal's structure and ground state.", "The crystal's structure is within 0.1 Å of space group R3m.", "The magnetic order is undecided, since the lowest states are too close to rank with confidence."]}, "run_times": {"this_property": ["r²SCAN+rVV10 single point, 3 runs (8 atoms, 676 k-points, spin-polarised): 47 to 97 s each on 16 vCPUs (AMD EPYC), summing to 3.6 min.", "r²SCAN+rVV10 single point (4 atoms, 169 k-points, spin-polarised, cell with vacuum): 42 s on 16 vCPUs (AMD EPYC).", "r²SCAN+rVV10 single point (4 atoms, 169 k-points, spin-polarised, cell with vacuum): 2.7 min on 4 vCPUs (Intel Xeon).", "r²SCAN+rVV10 relaxation in a fixed cell, 6 runs (4 atoms, 169 k-points, spin-polarised, cell with vacuum): from 64 s to 2.0 min (both of those: 4 steps) on 16 vCPUs, summing to 8.4 min.", "r²SCAN+rVV10 single point with band energies (4 atoms, 169 k-points, bands at 162 k-points, spin-polarised, cell with vacuum): 1.7 min on 16 vCPUs (Intel Xeon).", "Together these used 4.0 vCPU-hours."]}}